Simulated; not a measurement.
{"material": "AlN with Zn on 16.7% of the cation sites and Si on 16.7% of the cation sites, as a (0001) film at 0% biaxial strain", "wanted": "its permittivity, stiffness and piezoelectric constants", "series": ["AlN with 8 X on cation sites and 8 Si on cation sites, in a cell of 48 formula units, as a film at 0% strain: the element X changes", "AlN with 8 Zn on cation sites and 8 X on cation sites, in a cell of 48 formula units, as a film at 0% strain: the element X changes", "AlN with n Zn on cation sites and n Si on cation sites, in a cell of 48 formula units, as a film at 0% strain: the number n changes", "AlN with 8 Zn on cation sites and 8 Si on cation sites, in a cell of 48 formula units, as a film: the strain changes"], "method": "Plane-wave PAW DFT in our DFT code, at 0 K, in a neutral periodic cell of 48 formula units, Al32Zn8Si8N48, with a smooth cutoff centred at 570 eV (510 in HSE06). Structures were searched with the learned potential PET-MAD, and relaxed on the forces of r²SCAN+rVV10. The cations are in one fixed quasi-random arrangement. The film is a bulk cell with no surfaces, whose plane is held at this strain from the same composition's stress-free wurtzite phase (positive is tensile). Its height is free. Values in r²SCAN, PBEsol and LDA are each relaxed again in that functional, on its own lattice. Gaps are between the last filled and the first empty level on four k-points that include Γ, after a search for lower electronic states, and HSE06's are on the r²SCAN+rVV10 structures. Optical permittivities and Born charges are by perturbation theory, on k-points that our DFT code refines. The ions' harmonic response, the stiffness and the Berry phases are by finite differences on the k-point (¼, ¼, ¼).", "definitions": "Permittivities are relative and at fixed strain, stiffnesses are at fixed field, and piezoelectric constants are the proper ones. All are those of one domain, with no part from moving walls, hopping defects or a change of phase. Axis 3 is c, from a cation to the anion that it bonds along c, and the tensors are averaged about it. d33f = e33/C33 and e31f = e31 − e33·C13/C33 are a clamped film's, kt² = e33²/(e33² + ε₀·ε33·C33), and the sound speed is the longitudinal one at open circuit. Stiffnesses are the slopes of the stress in the strained state, and C13 is that of σ3. The effective polar frequency is that at which one vibration with all the Born charges' strength would give the ions' part of the permittivity. The shifts are means along axis 3, for a field or a strain along it, and linearity is tested only there. Coordinations are Hoppe's effective ones.", "known_errors": ["Mean errors of r²SCAN+rVV10 against measurements at room temperature, with marks that were set beforehand: undoped wurtzites' stiffness, 5% on 15 values (mark 10%); undoped wurtzites' piezoelectric constants, 17% on 6 values (mark 20%); undoped wurtzites' static permittivity, 8% on 5 values (mark 15%); AlScN's stiffness, 5% on 14 values (mark 10%) and 8% on 6 changes with doping (mark 50%); AlScN's piezoelectric constants e, 10% on 11 values (mark 20%) and 22% on 2 changes with doping (mark 50%); AlScN's piezoelectric constants d, 13% on 7 values (mark 30%); d33 in wurtzite alloys other than AlScN, 57% on 4 values (mark 30%), which misses; their gain in d33, 37% on 6 changes with doping (mark 50%); AlN alloys' coupling, 36% on 7 values (mark 30%) and 65% on 2 changes with doping (mark 50%), which misses; AlN alloys' sound speed, 6% on 5 values (mark 7%) and 20% on 3 changes with doping (mark 50%); AlN alloys' static permittivity, 19% on 8 values (mark 20%); wurtzites' optical permittivity, 12% on 11 values (mark 10%) and 37% on 5 changes with doping (mark 50%), which misses.", "For AlN and its alloys alone, the sizes were off by these amounts: static permittivity −35 to +15% (9 values); constants e −13 to +24% (14 values); constants d −22 to +28% (9 values); coupling −4 to +94% (7 values); stiffness −16 to +14% (19 values); optical permittivity −6 to −3% (3 values).", "Most alloys' measured values are films' or resonators', and laboratories differ by up to about half, so that error may not all be the method's. Strained films, GaN's piezoelectric constants and hosts other than AlN, GaN and ZnO weren't checked against measurements.", "Against denser k-meshes, in three alloys, the semilocal permittivities, stiffnesses and e33 moved by 0.2% at most, and the shears' e by under 2%.", "In 8 polar cells VASP, along our DFT code's patterns of shifts, differed on average by 12.6% in the ions' part of ε33, 1.2% in e33 and 0.3% in C33.", "In 12 nitride alloys, the standard deviation between two or three quasi-random arrangements was 0 to 8% in e33, 1 to 12% in d33f and 0 to 5% in ε33."], "phases": {"wurtzite": {"static_permittivity_33": {"r²SCAN+rVV10": 9.68, "r²SCAN": 9.73, "PBEsol": 10.36, "LDA": 10.05}, "static_permittivity_11": {"r²SCAN+rVV10": 8.52, "r²SCAN": 8.56, "PBEsol": 9.08, "LDA": 8.83}, "optical_permittivity_33": {"r²SCAN+rVV10": 4.66, "r²SCAN": 4.64, "PBEsol": 5.09, "LDA": 4.98}, "optical_permittivity_11": {"r²SCAN+rVV10": 4.47, "r²SCAN": 4.45, "PBEsol": 4.86, "LDA": 4.76}, "e33_C_per_m2": {"r²SCAN+rVV10": 1.19, "r²SCAN": 1.14, "PBEsol": 1.26, "LDA": 1.33}, "e31_C_per_m2": {"r²SCAN+rVV10": -0.52, "r²SCAN": -0.5, "PBEsol": -0.56, "LDA": -0.59}, "e15_C_per_m2": {"r²SCAN+rVV10": -0.31, "r²SCAN": -0.29, "PBEsol": -0.34, "LDA": -0.36}, "d33f_pm_per_V": {"r²SCAN+rVV10": 3.07, "r²SCAN": 2.95, "PBEsol": 3.49, "LDA": 3.47}, "e31f_C_per_m2": {"r²SCAN+rVV10": -0.85, "r²SCAN": -0.8, "PBEsol": -0.93, "LDA": -0.98}, "thickness_coupling_kt2_percent": {"r²SCAN+rVV10": 4.1, "r²SCAN": 3.8, "PBEsol": 4.6, "LDA": 4.9}, "C33_GPa": {"r²SCAN+rVV10": 389, "r²SCAN": 387, "PBEsol": 362, "LDA": 383}, "C11_GPa": {"r²SCAN+rVV10": 386, "r²SCAN": 384, "PBEsol": 360, "LDA": 379}, "C12_GPa": {"r²SCAN+rVV10": 137, "r²SCAN": 134, "PBEsol": 133, "LDA": 141}, "C13_GPa": {"r²SCAN+rVV10": 107, "r²SCAN": 104, "PBEsol": 106, "LDA": 112}, "C44_GPa": {"r²SCAN+rVV10": 110, "r²SCAN": 111, "PBEsol": 100, "LDA": 105}, "sound_speed_along_c_km_per_s": {"r²SCAN+rVV10": 10.33, "r²SCAN": 10.3, "PBEsol": 10.03, "LDA": 10.19}, "gap_eV": {"r²SCAN+rVV10": 3.09, "r²SCAN": 3.1, "PBEsol": 2.51, "LDA": 2.75, "HSE06": 3.97}, "lattice_constants_A": {"r²SCAN+rVV10": [3.098, 4.998], "r²SCAN": [3.103, 5.005], "PBEsol": [3.105, 5.007], "LDA": [3.079, 4.968]}, "what_explains_them_in_r²SCAN+rVV10": {"c_over_a": 1.613, "mean_u": 0.3792, "least_and_most_buckling_of_a_column_A": [0.5, 0.71], "volume_per_cation_site_A3": 20.77, "density_g_per_cm3": 3.803, "by_element": {"Al": {"coordination": 3.9, "bond_A": 1.881, "bader_charge_e": 2.5, "born_charge_11_33_e": [2.59, 2.73], "shift_against_N_pm_per_MV_per_cm": 0.22, "shift_against_N_pm_per_percent_of_strain": 0.89}, "Zn": {"coordination": 3.9, "bond_A": 2.007, "bader_charge_e": 1.11, "born_charge_11_33_e": [1.79, 1.91], "shift_against_N_pm_per_MV_per_cm": 0.24, "shift_against_N_pm_per_percent_of_strain": 1.08}, "Si": {"coordination": 3.9, "bond_A": 1.767, "bader_charge_e": 3.15, "born_charge_11_33_e": [3.13, 3.21], "shift_against_N_pm_per_MV_per_cm": 0.17, "shift_against_N_pm_per_percent_of_strain": 0.53}, "N": {"coordination": 3.7, "bond_A": 1.867, "bader_charge_e": -2.38, "born_charge_11_33_e": [-2.54, -2.68]}}, "mean_stress_in_the_plane_GPa": 0.0, "effective_polar_frequency_11_33_per_cm": [639, 603], "ions'_part_of_the_permittivity_33": {"linear": 5.02, "between fields of ±1 MV/cm": 5.02}, "with_the_ions_clamped": {"e33_C_per_m2": -0.56, "C33_GPa": 492}, "ions'_part_of_e33_C_per_m2": {"linear": 1.75, "between strains of ±0.5%": 1.75}}}}, "changes": {"from": "AlN with Zn on 16.7% of the cation sites and Si on 16.7% of the cation sites, stress-free", "the wurtzite phase's static permittivity along c": {"r²SCAN+rVV10": 0.0, "r²SCAN": 0.0, "PBEsol": 0.0, "LDA": 0.0, "methods_agree_on_the_sign": "too close to tell"}, "the wurtzite phase's e33, in C/m²": {"r²SCAN+rVV10": 0.0, "r²SCAN": 0.0, "PBEsol": 0.0, "LDA": 0.0, "methods_agree_on_the_sign": "too close to tell"}, "the wurtzite phase's d33 with its plane clamped, in pm/V": {"r²SCAN+rVV10": 0.0, "r²SCAN": 0.0, "PBEsol": 0.01, "LDA": 0.01, "methods_agree_on_the_sign": "too close to tell"}, "the wurtzite phase's thickness coupling kt², in %": {"r²SCAN+rVV10": 0.0, "r²SCAN": 0.0, "PBEsol": 0.0, "LDA": 0.0, "methods_agree_on_the_sign": "too close to tell"}, "the wurtzite phase's C33, in GPa": {"r²SCAN+rVV10": 0, "r²SCAN": 0, "PBEsol": 0, "LDA": 0, "methods_agree_on_the_sign": "too close to tell"}}, "r²SCAN+rVV10_structure_of_the_wurtzite_phase": {"cell_A": [[9.294, 0.0, 0.0], [0.0, 10.732, 0.0], [0.0, 0.0, 9.996]], "fractional_positions": {"Al": "0.9987 0.9952 0.9989; 0.1685 0.2479 0.0006; 0.0023 0.1651 0.2498; 0.0017 0.9982 0.5014; 0.1699 0.2487 0.5034; 0.0016 0.1655 0.7491; 0.1660 0.4163 0.7449; 0.9957 0.6662 0.2481; 0.1680 0.9177 0.2491; 0.0033 0.5004 0.5032; 0.9992 0.6668 0.7477; 0.1664 0.9138 0.7486; 0.3310 0.1639 0.2471; 0.4966 0.4183 0.2490; 0.4964 0.2492 0.5020; 0.3311 0.5012 0.0022; 0.5003 0.7484 0.9950; 0.5023 0.9213 0.2529; 0.5019 0.7543 0.5012; 0.5014 0.9157 0.7514; 0.8359 0.2509 0.9971; 0.6655 0.1682 0.2501; 0.6649 0.0026 0.5005; 0.8346 0.2471 0.5011; 0.6628 0.1691 0.7492; 0.8348 0.4167 0.7468; 0.6680 0.4995 0.9983; 0.8295 0.9192 0.2542; 0.6649 0.4998 0.5014; 0.8330 0.7537 0.5015; 0.6676 0.6662 0.7496; 0.8329 0.9193 0.7496", "Zn": "0.1671 0.4120 0.2521; 0.3376 0.9989 0.9971; 0.3355 0.0016 0.5050; 0.3362 0.1647 0.7512; 0.5016 0.4160 0.7501; 0.3366 0.6706 0.7473; 0.6660 0.0021 0.9992; 0.8259 0.7542 0.9977", "Si": "0.0017 0.4994 0.9987; 0.1699 0.7450 0.9980; 0.1593 0.7503 0.4993; 0.4994 0.2544 0.0024; 0.3342 0.6638 0.2486; 0.3288 0.4969 0.5034; 0.8349 0.4177 0.2491; 0.6682 0.6658 0.2555", "N": "0.9984 0.9963 0.1904; 0.1642 0.2419 0.1858; 0.0013 0.1661 0.4383; 0.1728 0.4229 0.4499; 0.0021 0.0005 0.6884; 0.1563 0.2549 0.6888; 0.0014 0.1653 0.9410; 0.1579 0.4215 0.9445; 0.9817 0.5015 0.1786; 0.1749 0.7412 0.1836; 0.0066 0.6668 0.4378; 0.1551 0.8976 0.4344; 0.9988 0.5017 0.6897; 0.1550 0.7508 0.6713; 0.0188 0.6550 0.9449; 0.1544 0.8944 0.9408; 0.3337 0.9956 0.2009; 0.5018 0.2545 0.1840; 0.3329 0.1778 0.4321; 0.4890 0.4274 0.4387; 0.3317 0.9874 0.7003; 0.5087 0.2484 0.6810; 0.3441 0.1835 0.9544; 0.4984 0.4138 0.9600; 0.3401 0.5137 0.1916; 0.5014 0.7368 0.1993; 0.3214 0.6632 0.4325; 0.5106 0.9109 0.4359; 0.3249 0.4990 0.6738; 0.5123 0.7514 0.6822; 0.3248 0.6679 0.9520; 0.5029 0.9048 0.9360; 0.6679 0.0038 0.2011; 0.8330 0.2635 0.1911; 0.6671 0.1729 0.4367; 0.8371 0.4191 0.4262; 0.6682 0.0032 0.6890; 0.8346 0.2512 0.6903; 0.6588 0.1899 0.9416; 0.8453 0.4238 0.9419; 0.6759 0.5040 0.1985; 0.8212 0.7456 0.2063; 0.6666 0.6638 0.4306; 0.8340 0.9179 0.4430; 0.6801 0.5048 0.6835; 0.8350 0.7499 0.6894; 0.6562 0.6569 0.9373; 0.8410 0.9215 0.9323"}}, "run_times": ["one phase's search with PET-MAD, and its r²SCAN+rVV10 relaxations in our DFT code (96 atoms): 139 s on 4 vCPUs (AMD EPYC).", "one phase's search with PET-MAD, and its r²SCAN+rVV10 relaxations in our DFT code (96 atoms): 171 s on 8 vCPUs (AMD EPYC).", "one phase's r²SCAN+rVV10 relaxations in our DFT code as a clamped film, with starts and steps from PET-MAD (96 atoms): 120 s on 8 vCPUs (AMD EPYC).", "r²SCAN+rVV10 relaxations and responses to fields and strains, for 1 phase, in our DFT code (96 atoms): 1,171 s on 16 vCPUs (Intel Xeon).", "the phases relaxed again in r²SCAN, in our DFT code, with steps from PET-MAD (96 atoms): 84 s on 8 vCPUs (Intel Xeon).", "r²SCAN relaxations and responses to fields and strains, for 1 phase, in our DFT code (96 atoms): 459 s on 16 vCPUs (AMD EPYC).", "the phases relaxed again in PBEsol, in our DFT code, with steps from PET-MAD (96 atoms): 54 s on 8 vCPUs (Intel Xeon).", "PBEsol relaxations and responses to fields and strains, for 1 phase, in our DFT code (96 atoms): 716 s on 16 vCPUs (AMD EPYC).", "the phases relaxed again in LDA, in our DFT code, with steps from PET-MAD (96 atoms): 46 s on 8 vCPUs (Intel Xeon).", "LDA relaxations and responses to fields and strains, for 1 phase, in our DFT code (96 atoms): 824 s on 16 vCPUs (Intel Xeon).", "HSE06 single points in our DFT code, with a search for lower electronic states (96 atoms): 100 s on 16 vCPUs (AMD EPYC)."]}